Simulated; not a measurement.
{"material": "amorphous As₃₂Ge₁₀S₅₈", "nominal_atomic_percent": {"As": 32.0, "Ge": 10.0, "S": 58.0}, "how_its_cells_were_made": "A learned potential (a NEP) cooled 6 melts of about 100 atoms (starting temperature 1200 K) at 0.7 K/ps, under 0.3 GPa, and another, PET-MAD, annealed them. VASP, in r²SCAN+rVV10 without spin, then relaxed each glass's atoms and volume at 0 K. The melts were cooled under a load, which was chosen to bring six trial glasses near their measured densities. So fast a quench leaves more disorder than a real glass has, and the composition may really crystallise or unmix.", "cells": 6, "density": {"method": "The volume that VASP's r²SCAN+rVV10 gave after the learned potential's quench.", "known_error": "It was about 4% under the measured density in 32 chalcogenide glasses and films.", "g_per_cm3": 3.05}, "thermal_conductivity": {"method": "Calculated by the harmonic theory of Allen and Feldman, in r²SCAN+rVV10 without spin, by our plane-wave PAW DFT code. That relaxed each cell's atoms again at its volume, to 0.003 eV/Å, and found its force constants by perturbation theory, at 300 eV and Γ. They were interpolated to 4×4×4 wavevectors, with the long-ranged forces of the Born charges. A mode's diffusivity sums its couplings to the others by the heat flux, and we gave that sum's delta function a Gaussian's standard deviation of 0.56 to 0.59 meV, which is four spacings of the lower half of the modes. The modes have Bose–Einstein statistics, and the structure is frozen at every temperature. Anharmonicity, the long free paths of sound waves, any electrons' heat and a film's interfaces are left out.", "known_error": "It usually reads low, and it failed its check on changes. For about 35 chalcogenide glasses and films at room temperature, it gave a median of about 0.75 of the measured value, and 0.6 to 1.15 for eight in ten. Most bulk selenides read about 0.7, as did Ge₂Sb₂Te₅, the best-measured film, while one laboratory's films and two Te-rich glasses mostly read high. It followed the changes among bulk Ge–Ga–Se glasses, but among like tellurides it did worse than assuming none. Other temperatures are unchecked, and many such glasses soften or crystallise below 600 K.", "numerical_tests": "In tests on about ten chalcogenide cells, another k-point moved the value at 300 K by up to 4%, and the recommended 500 eV by about 1% at most. Leaving out the Born charges' forces lowered it by 2 to 6%. VASP's force constants, with our own sum, gave 7% more in one cell. Twice the atoms moved GeSe₂'s by −1 ± 3%.", "cautions": ["Some of these results are doubtful; see the notes after them."], "at_300_k_w_per_m_k": 0.188, "its_standard_error_over_the_cells": 0.006, "by_cell_at_300_k_w_per_m_k": {"1": 0.176, "2": 0.17, "3": 0.208, "4": 0.201, "5": 0.177, "6": 0.198}, "thermal_diffusivity_at_300_k_mm2_per_s": 0.137, "by_temperature_w_per_m_k": {"100 K": 0.154, "150 K": 0.171, "200 K": 0.18, "250 K": 0.185, "300 K": 0.188, "400 K": 0.192, "500 K": 0.194, "600 K": 0.195}, "notes_on_the_results": {"cautions": ["In cell 1, some interpolated modes away from Γ are imaginary, and are left out."]}}, "minimum_thermal_conductivity": {"method": "Cahill and Pohl's formula, for comparison, with the speeds of sound from Voigt's averages of VASP's r²SCAN+rVV10 elastic constants. For those a learned potential proposed how the ions follow a strain.", "known_error": "It reads high. For about 35 chalcogenides, the value at 300 K was a median 1.3 times the measured one, and 1.1 to 2.1 for eight in ten. Such cells' Young's moduli average about 14% under the measured ones, so the speeds are probably a little low.", "longitudinal_and_transverse_speeds_km_per_s": [2.58, 1.39], "at_300_k_w_per_m_k": 0.32, "at_high_temperature_w_per_m_k": 0.33}, "thermodynamics": {"method": "Our harmonic sums over the same r²SCAN+rVV10 modes of our DFT code, at constant volume.", "known_error": "They weren't checked against measurements. They leave out anharmonicity, expansion, the glass transition and the configurational entropy.", "heat_capacity_j_per_g_k": {"100 K": 0.272, "150 K": 0.353, "200 K": 0.402, "250 K": 0.431, "300 K": 0.45, "400 K": 0.471, "500 K": 0.481, "600 K": 0.487}, "vibrational_entropy_at_300_k_j_per_k_and_mole_of_atoms": 33.2, "zero_point_energy_mev_per_atom": 38.6}, "vibrations": {"method": "Our sums over the same harmonic r²SCAN+rVV10 modes and Allen–Feldman diffusivities of our DFT code, with the cells pooled. A participation ratio is 1 where all atoms share a mode's energy equally.", "known_error": "They weren't checked against measurements. In four cells of various glasses, VASP's wavenumbers agreed within about 5 cm⁻¹ (root mean square). So small a cell describes the lowest band poorly, and overstates a localised mode's participation ratio.", "columns": ["per cent of the modes", "their mean diffusivity in mm²/s", "per cent of the conductivity at 300 K", "their mean participation ratio at Γ", "per cent of the infrared intensity at Γ, by the Born charges of every cell"], "by_wavenumber_per_cm": {"0 to 50": [10.6, 0.388, 33.2, 0.46, 0.4], "50 to 100": [16.2, 0.233, 30.2, 0.45, 1.2], "100 to 150": [16.5, 0.134, 17.4, 0.39, 3.5], "150 to 200": [12.8, 0.066, 6.4, 0.27, 5.2], "200 to 250": [5.0, 0.011, 0.4, 0.07, 1.9], "250 to 300": [3.5, 0.043, 1.0, 0.08, 19.4], "300 to 350": [13.7, 0.061, 5.5, 0.18, 37.1], "350 to 400": [16.6, 0.048, 4.9, 0.18, 23.2], "400 to 450": [5.1, 0.03, 0.9, 0.11, 7.9], "450 to 500": [0.2, 0.0, 0.0, 0.02, 0.2], "500 to 550": [0.1, 0.0, 0.0, 0.02, 0.0]}}, "dielectric_response": {"method": "Perturbation theory in r²SCAN+rVV10 by our DFT code, on one shifted k-point, with the ions' part from the harmonic modes at Γ. One soft mode can dominate that part in a cell, so these are medians over every cell.", "known_error": "These weren't checked against measurements, and defect levels in a quenched cell's gap can inflate them. In 99 chalcogenide cells the electronic constant was a median 6% above that of a method in VASP, and the static one 9%. In cell 6, the program warned that the k-points may be too few for this response.", "electronic_dielectric_constant": 5.66, "static_dielectric_constant": 7.8, "mean_born_charges_e": {"As": 1.52, "Ge": 2.65, "S": -1.3}}, "run_times": ["r²SCAN+rVV10 relaxation, perturbation theory with a field and Allen–Feldman sums in our DFT code, 6 runs (100 atoms): 531 to 805 s each on 16 vCPUs (AMD EPYC)."]}